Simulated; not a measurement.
{"formula": "CuAlTiS4", "space_group": "Imma", "property": "band gap", "method": {"name": "HSE06, without phonons or spin–orbit coupling, but for the values that name the coupling", "program": "dft", "known_error": "In our tests on nine compounds of Cu with an early transition metal, HSE06 was usually too wide, by 0.3 eV on average, and in two such oxides of Ag it was within 0.25."}, "notes": ["The change that spin–orbit coupling makes to the gap is from HSE06 made self-consistent with it.", "The remaining notes are on the crystal's structure and ground state.", "r²SCAN puts Cu's and Ag's filled d levels too high, so such a compound's gap is typically 0.6 to 1.1 eV too narrow, and can close."], "values": {"band_gap_eV": 0.33, "gap_type": "direct", "valence_top_at": "Γ", "conduction_bottom_at": "Γ", "least_direct_gap_eV": 0.33, "band_gap_with_spin_orbit_eV": 0.32, "least_direct_gap_with_spin_orbit_eV": 0.32}, "structure": {"cell": {"a": 6.977, "b": 7.048, "c": 10.061}, "sites": [["Cu", "4e", 0, 0.25, 0.622], ["Al", "4a", 0, 0, 0], ["Ti", "4c", 0.25, 0.25, 0.25], ["S", "8h", 0, 0.0093, 0.245], ["S", "8i", 0.2329, 0.25, 0.007]], "relaxed_in": "r²SCAN", "starting_structure": "a calculated one from the Alexandria database"}, "ground_state": {"method": "r²SCAN", "program": "dft", "energy_above_hull_meV_per_atom": 10, "band_gap_eV": 0.0, "magnetic_order": "none"}, "run_times": {"this_property": ["HSE06 single point with band energies, 6 runs (14 atoms): from 26 s (45 k-points, bands at 4 k-points) to 41 s (4×4×4 k-mesh, bands at 4 k-points) on 16 vCPUs (AMD EPYC), summing to 3.3 min.", "HSE06 single point, 2 runs (14 atoms): 40 s (45 k-points) and 51 s (4×4×4 k-mesh) on 16 vCPUs (AMD EPYC).", "r²SCAN+SOC single point with band energies (14 atoms, 5×5×5 k-mesh, with a search for the band edges over many further k-points): 19 s on 16 vCPUs (AMD EPYC).", "HSE06+SOC single point with band energies, 3 runs (14 atoms, 45 k-points): from 2.0 min (bands at 2 k-points) to 2.5 min (bands at 4 k-points) on 32 vCPUs (AMD EPYC), summing to 6.7 min.", "Together these used 4.9 vCPU-hours."]}}